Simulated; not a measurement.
{"formula": "Sr3ZnAl3Ge2", "space_group": "P-62m", "property": "Bader charges", "method": {"name": "r²SCAN, with Bader's analysis of the density", "program": "our DFT code", "known_error": "In our tests on over 100 crystals, our DFT code's and VASP's mean charges of an element differed by 0.01 e in the median, and by about 0.3 e at most, in perchlorates, where our DFT code's match a calculation with all the electrons."}, "notes": ["A Bader charge is not an oxidation state: in a salt it's usually smaller, and in an alloy it also counts how the atoms share the space.", "Our own script averages the atoms' charges, and gives any maximum of the density on a bond between two like atoms of a non-metal or metalloid to those atoms.", "Electrons between the atoms, as in an electride, count as an atom's unless the density has a maximum there."], "structure": {"cell": {"a": 7.324, "c": 4.587}, "sites": [["Sr", "3f", 0.4194, 0, 0], ["Zn", "1a", 0, 0, 0], ["Al", "3g", 0.7652, 0, 0.5], ["Ge", "2d", "1/3", "2/3", 0.5]], "relaxed_in": "r²SCAN", "starting_structure": "a calculated one from the Alexandria database"}, "values": {"mean_charges_e": {"Sr": 1.29, "Zn": -0.94, "Al": 0.16, "Ge": -1.71}, "mean_basin_volumes_Å3": {"Sr": 18.9, "Zn": 24.6, "Al": 21.6, "Ge": 33.5}}, "ground_state": {"method": "r²SCAN", "program": "our DFT code", "energy_above_hull_meV_per_atom": 109, "magnetic_order": "none"}, "run_times": {"this_property": ["Our DFT code, r²SCAN single point with Bader charges (9 atoms, 539 k-points): 24 s on 4 vCPUs (AMD EPYC)."]}}